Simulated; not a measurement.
{"step": "SiH3Cl* → SiH3* + Cl*", "covered_by": "PF3*, 2 in the cell, or 1.8 a nm²", "face": "CoSi₂(111)", "about": "Part of a network of reactions for the thermal atomic layer deposition of CoSi2 on itself. The slab was cut from the crystal at rev-vdW-DF2's lattice (a = 5.349 Å), and is 10.7 Å thick, with its lowest 50% of atoms held and Si outermost. In rev-vdW-DF2 it had the lowest surface energy of 18 endings of 9 low-index faces that aren't polar, each in its smallest cell, at chemical potentials midway between those of the film's equilibria with its two neighbouring solids. In rev-vdW-DF2's tests of this slab with Cl, CO and an adatom, a finer k-mesh than the energies' moved an energy of adsorption by up to 0.02 eV (1.6%), a wider cell (where the site was the same) by 0.01 eV (1.2%), and more held layers by 0.09 eV (7.5%), where the percentages are of those energies' mean size.", "method": "Plane-wave PAW DFT in our DFT code. rev-vdW-DF2 made the structures and vibrations, from starts that learned potentials proposed, and r²SCAN+rVV10, optB88-vdW and RPBE are single points on those structures. optB88-vdW is close kin to rev-vdW-DF2, so their agreement shows little. RPBE has no dispersion, so it binds large fragments too weakly, to the slab and to each other. A star marks what is adsorbed. Energies are electronic, with no zero-point energy unless they say so. PET-MAD ran with D3 dispersion. The slab is Co36Si72, with its lowest 54 atoms held, in a cell of 1.12 nm² by 30 Å, with a dipole correction. Its k-mesh is 2×2 shifted for structures and 3×3 shifted for energies, which are extrapolated from a Gaussian smearing of 0.2 eV. Each energy had a search for lower electronic states. rev-vdW-DF2's also tested for a magnet, and the other methods have spin only where it found one. In a bond or a structure the slab's atoms are marked (s) and the layer's (l), and z is from the slab's highest atom under the layer alone. Atoms count as bonded within 1.22 times the sum of their covalent radii plus 0.1 Å, and hollows of different stacking aren't told apart. Wavenumbers are with the slab held still, so by the reduced mass the stretch of a bond to one of its atoms is too low, by up to about half where that atom is much the lighter. The layer is held still too, so the stretch of a heavy atom's bond to one of its light atoms can be several times too low. The layer's copies are spectators, and whatever the equation names is added to them. Every structure has that same count, which stay whole on the slab but are arranged anew, and its energy is taken against the layer alone, as its own search arranged it, which needn't be the lowest way. What is added can squeeze the spectators into the rest of a small cell, which can cost more than on a wide face at this coverage. Only a metal atom that is added, bare or in a complex, may bond to spectators, and not if one of its ligands is their like. Any other bond to one counts as another species, and so as another step. Whether such a layer would form, or last at a process's temperature, isn't tested here. Each reactant and product is at its lowest found, in a cell of its own with the whole layer. But SiH3Cl* was sought by landing the free molecule, so a lower form may lie behind a barrier. A path may pass through such a form, and the values still count from the given one.", "the_layer_alone_in_rev-vdW-DF2": {"copies_by_their_bonds": {"P to 1 Co": 2}}, "search": "The learned potential PET-MAD began 18 scans and 40 guesses with the bonds half made, tried tops in 96 further arrangements of the spectators, and refined the lowest. DFT tried 3 of its lowest paths, and a lower one may exist. Moves between sites, of the spectators too, are taken to be faster than the step.", "known_errors": ["Against 15 barriers of small molecules on Ru, Rh, Ir and NiAl, derived from measurements (three are those of functionals that match molecular beams, one of them RPBE), the mean absolute error was 0.41 eV (46% of the mean size) in rev-vdW-DF2, 0.50 (55%) in r²SCAN+rVV10, 0.35 (39%) in optB88-vdW and 0.16 (18%) in RPBE. On average rev-vdW-DF2 put the 7 from the gas 0.56 eV (77%) too low, the 5 splittings on the surface 0.29 eV (31%) too low and the 3 recombinations 0.28 eV (22%) too high. In rev-vdW-DF2, 29 differences between them of over 0.2 eV (0.87 on average) were 58% off, and 86% had the right sign. So rev-vdW-DF2 missed our pass mark (0.2 eV and 25%, with differences under 50% off and 85% right in sign). RPBE met it. Trends between faces are barely tested. No measured case had a halogen, a precursor or a large ligand, or was on Mo or a silicide.", "That check is of clean faces. Among spectators only two values were checked, water's binding among O on Ru and CO's barrier to burning among O on Rh (with 0.44 of a layer, against the measured 0.5), and the mean absolute error was 0.18 eV (20% of the mean size) in rev-vdW-DF2, 0.33 (37%) in r²SCAN+rVV10, 0.18 (21%) in optB88-vdW and 0.27 (30%) in RPBE. These are too few for a pass.", "A lower arrangement may exist. A fragment that is no step's reactant has seldom had such a start.", "Of 161 random states and tops on covered faces, a search twice as long from another seed found one lower by over 0.1 eV for 29 (18%), by 1.12 eV at most, and only a higher one for 25. It found one for 1 of the 2 that had none.", "In 14 random cases with no spin in the narrower cells, VASP's r²SCAN+rVV10 gave the saddles' heights over their two ends within 0.008 eV of this program's on average (1.0% of their mean size), and 0.04 eV at worst."], "outcome": "The top is a saddle that was converged on DFT's forces, with a negative curvature along its mode. DFT relaxations from its two sides gave the structures before and after it. Those could stop at 0.05 eV/Å, so either may be a shelf and no true minimum.", "top_above_the_reactants_eV": {"covered": {"rev-vdW-DF2": 0.72, "r²SCAN+rVV10": 0.76, "optB88-vdW": 0.8, "RPBE": 0.95, "range": "0.23 eV, 28% of their mean size (0.08 eV without RPBE)"}, "clean": {"rev-vdW-DF2": 0.76, "r²SCAN+rVV10": 0.8, "optB88-vdW": 0.83, "RPBE": 1.0}}, "top_above_the_free_molecule_eV": {"covered": {"rev-vdW-DF2": 0.37, "r²SCAN+rVV10": 0.41, "optB88-vdW": 0.36, "RPBE": 1.1, "range": "0.74 eV, 132% of their mean size (0.05 eV without RPBE)", "signs": "agree"}, "clean": {"rev-vdW-DF2": 0.46, "r²SCAN+rVV10": 0.5, "optB88-vdW": 0.47, "RPBE": 1.14}}, "top_above_the_products_eV": {"covered": {"rev-vdW-DF2": 1.33, "r²SCAN+rVV10": 1.56, "optB88-vdW": 1.29, "RPBE": 1.33, "range": "0.27 eV, 20% of their mean size (0.27 eV without RPBE)"}, "clean": {"rev-vdW-DF2": 1.53, "r²SCAN+rVV10": 1.83, "optB88-vdW": 1.45, "RPBE": 1.46}}, "reaction_energy_eV": {"covered": {"rev-vdW-DF2": -0.61, "r²SCAN+rVV10": -0.81, "optB88-vdW": -0.49, "RPBE": -0.38, "range": "0.43 eV, 75% of their mean size (0.32 eV without RPBE)", "signs": "agree"}, "clean": {"rev-vdW-DF2": -0.78, "r²SCAN+rVV10": -1.03, "optB88-vdW": -0.62, "RPBE": -0.46}}, "rise_of_the_top_from_the_clean_face_eV": {"rev-vdW-DF2": -0.09, "r²SCAN+rVV10": -0.09, "optB88-vdW": -0.11, "RPBE": -0.04, "range": "0.07 eV, of values near zero (0.02 eV without RPBE)", "signs": "agree"}, "rates": {"about": "By transition-state theory, at kT/h over the highest in free energy of the top and the two sides, with no tunnelling, diffusion or count of equivalent paths. Where two fragments meet, a constant is per site, and is to be multiplied by both coverages. The adsorbate's atoms vibrate harmonically on a rigid slab, with imaginary modes and those under 50 cm⁻¹ raised to that, which understates the entropy of what is loosely bound. They leave out the layer's own vibrations and the entropy of its arrangements.", "°C": [200, 300, 400], "forward": {"rev-vdW-DF2_zero_point_change_to_the_top_eV": -0.03, "rev-vdW-DF2_prefactor_over_the_top_at_300_°C_per_s": "4.5e+11", "log10_rate_constant_per_s": {"rev-vdW-DF2": [4.3, 5.6, 6.5], "r²SCAN+rVV10": [3.9, 5.3, 6.3], "optB88-vdW": [3.5, 4.9, 5.9], "RPBE": [1.9, 3.6, 4.8], "range": [2.4, 2.0, 1.7], "range_without_RPBE": [0.8, 0.7, 0.6]}}, "backward": {"rev-vdW-DF2_zero_point_change_to_the_top_eV": 0.0, "rev-vdW-DF2_prefactor_over_the_top_at_300_°C_per_s": "6.6e+12", "log10_rate_constant_per_s": {"rev-vdW-DF2": [-1.4, 1.1, 2.9], "r²SCAN+rVV10": [-3.8, -0.9, 1.2], "optB88-vdW": [-0.9, 1.5, 3.2], "RPBE": [-1.3, 1.2, 2.9], "range": [2.9, 2.4, 2.0], "range_without_RPBE": [2.9, 2.4, 2.0]}}, "from_the_gas": {"about": "Of an ideal gas that is trapped at every collision, and then either leaves or takes this step, on 15 sites a nm². It assumes a free way to where the path begins, which may be a ready hole in the layer, so the real chance may be orders of magnitude lower.", "collisions_per_site_and_s_at_10_Pa": [9900.0, 9000.0, 8300.0], "log10_chance_per_collision_if_the_way_in_is_free": {"rev-vdW-DF2": [-7.4, -6.5, -5.9], "r²SCAN+rVV10": [-7.8, -6.9, -6.2], "optB88-vdW": [-7.3, -6.4, -5.8], "RPBE": [-15.1, -12.9, -11.3], "range": [7.8, 6.5, 5.5], "range_without_RPBE": [0.5, 0.5, 0.4]}}}, "in_rev-vdW-DF2": {"apart": {"SiH3Cl*": "it lies clear of the slab", "Cl*": "Cl to 1 Si", "SiH3*": "Si to 1 Co and 3 Si"}, "along_the_path": {"before": {"eV_against_the_top_on_the_structures_mesh": -0.71, "parting_Si1–Cl5_Å": 2.08, "bonded": "it lies clear of the slab"}, "top": {"eV_against_the_top_on_the_structures_mesh": 0.0, "parting_Si1–Cl5_Å": 2.31, "bonded": "Cl to 1 Si"}, "after": {"eV_against_the_top_on_the_structures_mesh": -1.09, "parting_Si1–Cl5_Å": 3.21, "bonded": "Si to 1 Co and 2 Si; Cl to 1 Si"}}, "at_the_top": {"bonds_to_the_slab_Å": {"Cl5–Si(s)": [2.45]}, "own_bonds_Å": {"Si1–H2": 1.51, "Si1–H3": 1.49, "Si1–H4": 1.49, "Si1–Cl5": 2.31}, "bader_charge_e": -0.18, "bader_charges_e": {"Si1": 2.39, "H2": -0.64, "H3": -0.63, "H4": -0.63, "Cl5": -0.67}, "work_function_eV": {"the_layer_alone": 5.28, "with_it": 5.15}, "wavenumbers_cm-1": "202i 46 59 82 154 205 269 531 606 826 868 962 1984 2137 2161", "to_the_nearest_spectators_Å": ["Cl5–F(l) 3.72", "H2–P(l) 4.41"], "structure_Å": "Si1 0.00 0.00 2.50; H2 1.27 0.45 1.82; H3 0.46 -0.79 3.68; H4 -0.77 1.21 2.90; Cl5 -1.82 -1.41 2.36; Si(s) -2.50 -1.63 0.02; F(l) -5.11 -3.14 2.58; P(l) 5.04 2.73 1.80"}}, "notes": ["In RPBE the reactant lies above the free molecule at this structure, so barriers and rates from that state mean little there."], "run_times": ["a search for a fragment's layers with the learned potential PET-MAD (144 atoms): 6,274 s on 16 vCPUs (AMD EPYC).", "anneals by molecular dynamics, and relaxations with a learned potential, and not DFT (116 atoms): 152 s on one shared H100.", "relaxations with a learned potential, and not DFT (116 atoms): 1 s on one shared H100.", "rev-vdW-DF2 relaxation of a slab in our DFT code, 3 runs (116 atoms): 50 to 92 s each on 16 vCPUs (AMD EPYC, Intel Xeon).", "rev-vdW-DF2 single point on a slab in our DFT code, with a search for lower electronic states, 4 runs (116 to 121 atoms): 32 to 772 s each on 16 vCPUs (AMD EPYC, Intel Xeon).", "a search for a fragment's poses with the learned potential PET-MAD (113 atoms): 279 s on 16 vCPUs (AMD EPYC).", "a search for a step's saddles with the learned potential PET-MAD, 2 runs (113 to 121 atoms): 2,196 to 2,504 s each on 16 vCPUs (AMD EPYC).", "a search for a fragment's poses among spectators with the learned potential PET-MAD (121 atoms): 710 s on 16 vCPUs (Intel Xeon).", "rev-vdW-DF2 search for a saddle and its ends in our DFT code, with the learned potential PET-MAD choosing the steps (121 atoms): 3,252 s on 16 vCPUs (Intel Xeon).", "r²SCAN+rVV10 single point on a slab in our DFT code, with a search for lower electronic states, 2 runs (116 to 121 atoms): 388 to 655 s each on 16 vCPUs (AMD EPYC, Intel Xeon).", "optB88-vdW single point on a slab in our DFT code, with a search for lower electronic states, 2 runs (116 to 121 atoms): 61 to 84 s each on 16 vCPUs (AMD EPYC, Intel Xeon).", "RPBE single point on a slab in our DFT code, with a search for lower electronic states, 2 runs (116 to 121 atoms): 74 to 166 s each on 16 vCPUs (AMD EPYC, Intel Xeon).", "rev-vdW-DF2 force constants of an adsorbate by finite differences in our DFT code (121 atoms): 518 s on 16 vCPUs (AMD EPYC)."]}